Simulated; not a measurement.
{"series": "Films of TaIr3 (space group Pm-3m) with diffuse faces", "what_changes": "the face and the current's direction", "about": "These values are gathered from the members' own records, and the series may have further members that aren't given here. A pair of members is compared in the methods that have both. The methods disagree on it if two put it in opposite orders, each by more than any stated margin, and it's otherwise too close to tell if one is within that margin. Signs are counted likewise. A percentage is null where the mean size is within the margin. Agreement between methods doesn't show that they're right.", "quantities": [{"quantity": "the resistivity at 10 nm and 295 K, in µΩ cm", "methods_and_checks": ["Plane-wave PAW DFT, on perfect crystals, each at its functional's own 0 K lattice. Each film or square line is a flawless single crystal at 295 K, with the bulk's bands, and with walls that are assumed to scatter every electron diffusely. Grain boundaries, liners, surface states and confinement are left out, so the narrowest widths only show that model's limit. It's solved in the relaxation-time approximation, in which each state takes the transport time of the nearest patch of the Fermi surface in the bulk's full Boltzmann solution for scattering by phonons. A mean is over 192 evenly spread orientations, as for long grains in series. This model passed its lab check on elemental metals' films. With diffuse faces the main method differed from 16 measured rises in resistivity of thin single-crystal films, of 6 elemental metals and nearly all from one laboratory, by 39% on average (12 too low), where our limit for passing is 50%, and gave about half of the one magnet's. It differed from 12 less certain values by a factor of 1.5 on average. An earlier study of this model missed a stricter limit on more films. Lines are unchecked. No compound has a firm check. The indices count a conventional cell whose a, b and c are 3.90, 3.90 and 3.90 Å."], "members": [{"member": "(001), with the current along [100]", "r²SCAN": 14.9, "PBEsol": 14.7, "RPBE": 16.0, "r²SCAN with spin–orbit coupling": 17.1}, {"member": "(001), with the current at right angles to [100]", "r²SCAN": 14.9, "PBEsol": 14.7, "RPBE": 16.0, "r²SCAN with spin–orbit coupling": 17.1}, {"member": "(110), with the current along [001]", "r²SCAN": 13.8, "PBEsol": 13.6, "RPBE": 14.9, "r²SCAN with spin–orbit coupling": 15.8}, {"member": "(110), with the current at right angles to [001]", "r²SCAN": 13.6, "PBEsol": 13.2, "RPBE": 14.6, "r²SCAN with spin–orbit coupling": 15.0}, {"member": "(111), with the current along [10-1]", "r²SCAN": 14.8, "PBEsol": 14.4, "RPBE": 15.8, "r²SCAN with spin–orbit coupling": 16.5}, {"member": "(111), with the current at right angles to [10-1]", "r²SCAN": 14.8, "PBEsol": 14.4, "RPBE": 15.8, "r²SCAN with spin–orbit coupling": 16.5}], "agreement": {"margin": 0.1, "all methods": {"on_each_member's_sign": {"agree": 6, "disagree": 0}, "on_each_pair's_order": {"agree": 9, "disagree": 0, "too_close_to_tell": 6}}, "PBEsol against r²SCAN": {"on_each_member's_sign": {"agree": 6, "disagree": 0}, "on_each_pair's_order": {"agree": 9, "disagree": 0, "too_close_to_tell": 6}, "mean_difference": -0.3, "mean_absolute_difference_as_percent_of_the_mean_size": 2.1, "mean_absolute_difference_in_changes_between_members_as_percent_of_their_mean_size": 18.4}, "RPBE against r²SCAN": {"on_each_member's_sign": {"agree": 6, "disagree": 0}, "on_each_pair's_order": {"agree": 9, "disagree": 0, "too_close_to_tell": 6}, "mean_difference": 1.05, "mean_absolute_difference_as_percent_of_the_mean_size": 7.3, "mean_absolute_difference_in_changes_between_members_as_percent_of_their_mean_size": 9.2}, "r²SCAN with spin–orbit coupling against r²SCAN": {"on_each_member's_sign": {"agree": 6, "disagree": 0}, "on_each_pair's_order": {"agree": 9, "disagree": 0, "too_close_to_tell": 6}, "mean_difference": 1.87, "mean_absolute_difference_as_percent_of_the_mean_size": 12.9, "mean_absolute_difference_in_changes_between_members_as_percent_of_their_mean_size": 59.2}}}]}